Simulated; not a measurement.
{"formula": "CaCN2", "space_group": "R-3m", "property": "point defect", "of": {"defect": "Li on Ca's site"}, "method": {"name": "r²SCAN supercell at one k-point, searched from several starting structures in PBEsol, corrected for its size, and set against HSE06's band edges", "program": "VASP 6.6.1, with our DFT code for the band edges and the permittivity, and pydefect 0.10.1 for the correction", "known_error": "Twenty-four acceptors' levels were 0.26 eV from measured ones on average, and mostly too deep, and localised holes were up to 0.8 eV too deep; formation energies were 0.5 eV off for Schottky and Frenkel pairs, nearly all in halides, and a like calculation of neutral oxygen vacancies was 0.8 eV off."}, "notes": ["Charges from +1 to −1 were calculated, in a supercell of 64 atoms whose images lie 9.8 Å apart. There, at one mean-value k-point, away from Γ, VASP relaxed five defect structures with PBEsol, and then, with r²SCAN, the best at each charge that the defect held. A relaxation stops, often at its first step in the second functional, once it is predicted to gain under 4 meV more in the first or 8 meV in the second, and that gain is counted. One that runs out of steps may have up to 50 meV left. The size correction (after Kumagai and Oba) uses a static permittivity of 6.1 to 10.3 by axis.", "The remaining notes are on the crystal's structure and ground state.", "The gap in r²SCAN is typically 20 to 30% too narrow, by our tests."], "caution": "Some of these results are doubtful; see the notes after them.", "values": {"host_band_gap_eV": 4.82, "stable_charges": [0, -1], "further_charges_may_be_stable": true, "transition_levels": [{"charges": "0/-1", "above_valence_band_eV": 0.95, "below_conduction_band_eV": 3.87, "kind": "hole localised at the defect"}], "formation_energy_with_fermi_level_at_valence_band_top_eV": {"0": 2.84, "-1": 3.79}, "formation_energy_with_fermi_level_in_mid_gap_eV": 1.39, "growth_for_these_energies": {"favours_the_defect": "most", "chemical_potentials_from_elements_at_0_K_eV": {"Li": -0.88, "Ca": -2.04}, "in_equilibrium_with": ["elemental C", "N₂ gas at 1000 K and 1 bar", "solid Li₂CN₂ from the Materials Project"]}, "unpaired_electrons": {"0": 1, "-1": 0}, "capture_of_a_carrier": {"charge_before": 0, "captures": "electron", "zero_phonon_line_eV": 3.87, "relaxation_energy_eV": 0.72, "mean_phonon_energy_meV": 65, "huang_rhys_factor": 11.1, "classical_barrier_to_nonradiative_capture_eV": 3.45, "emission_peak_if_radiative_eV": 3.15, "emission_width_at_300_K_eV": 0.55}}, "structure": {"cell": {"a": 3.683, "c": 14.795}, "sites": [["Ca", "3a", 0, 0, 0], ["C", "3b", 0, 0, 0.5], ["N", "6c", 0, 0, 0.417]], "relaxed_in": "r²SCAN", "starting_structure": "a measured one from the Crystallography Open Database"}, "ground_state": {"method": "r²SCAN", "program": "our DFT code", "energy_above_hull_meV_per_atom": 0, "magnetic_order": "none"}, "notes_on_the_results": {"notes": ["Aligned by the mean electrostatic potential, HSE06's valence-band top lies 0.49 eV below r²SCAN's, and its conduction-band bottom 0.34 eV above r²SCAN's, whose gap is 3.99 eV with the supercell's settings. Unless it is said below, a deep level stays put while those edges move, so its depth changes by that edge's shift.", "At the level (0/−1) the hole is localised on and around one N (one with 1 C and 2 Ca neighbours). Its energy is taken from the orbital that it empties, in the distorted cell with that orbital filled, since r²SCAN would spread it out, and moves with the valence-band top from r²SCAN to HSE06. It isn't known whether the defect can turn positive, since no starting structure put a second hole into the first one's distortion.", "At a charge of −1, it has 6 N at 2.37 to 2.57 Å, where Ca had 6 N at 2.46 Å. At a charge of 0 the defect has the localised hole. 42% of its orbital is on one N, with 38% on another N nearby. The first N's bond to C, of 1.22 Å, hardly changes, and its 2 bonds to Ca, of 2.41 Å, lengthen by 0.06 Å.", "At a charge of 0 the defect can capture an electron from the conduction-band bottom, which frees 3.87 eV. The atoms then move, by 1.9 amu^½ Å in mass-weighted distance, and give 0.72 eV to phonons, so the emission peaks at 3.15 eV. Of that relaxation, 0.33 eV is the correction for the cell's size, mostly for the ions' polarisation beyond it. The motion and its forces are only those within the cell. By the forces that set off that motion, the phonons' mean energy is 65 meV, and so the Huang–Rhys factor is 11. That makes the band 0.51 eV wide at half its height in the cold, and 0.55 eV at 300 K. The two states' parabolas cross 3.5 eV up, which is the classical barrier to capture without light. Any error in HSE06's gap passes into these energies. Stiff modes rule the phonons' mean energy, so the Huang–Rhys factor is a lower bound. The electron is taken from its band's edge, though by this method it first traps itself in this crystal, by 0.50 eV, which would lower the zero-phonon line by as much. In our tests in GaN, this method's emission peaks were 0.15 to 0.9 eV too low.", "By this method a hole also traps itself in the perfect crystal, by 0.17 eV, so no more than the rest of its depth binds it to the defect.", "N₂ is taken as no richer than at 1000 K and 1 bar, and all else is at 0 K. With the Fermi level less than 1.02 eV below the conduction-band bottom its energy is below zero, so it would form until it had pushed the Fermi level back.", "Only the nearest neighbours are listed, so longer bonds may be left out. HSE06 often makes so wide a gap too narrow, by a few tenths of an eV or, in the widest, by over 2 eV, so levels may lie further from one edge or both than is given, and one just inside the true gap may be missed. The edges' error also passes into the formation energies of charged states, and of those with a shallow or localised carrier."]}, "run_times": {"this_property": ["Our DFT code, r²SCAN single point (4 atoms, 196 k-points): 3 s on 4 vCPUs (AMD EPYC).", "Our DFT code, HSE06 single point with band energies (4 atoms, 108 k-points, bands at 3 k-points): 8 s on 16 vCPUs (AMD EPYC).", "Our DFT code, r²SCAN single point with band energies (4 atoms, 320 k-points, bands at 4 k-points): 5 s on 4 vCPUs (AMD EPYC).", "Our DFT code, r²SCAN DFPT Γ-point phonons, permittivity and Born charges with their ground state (4 atoms, 196 k-points, further k-points of its own for the field's response): 13 s on 4 vCPUs (AMD EPYC).", "pydefect, finite-size charge corrections, 8 runs: 2 to 5 s each on 4 vCPUs (AMD EPYC), summing to 28 s.", "Its runs, timed or not, include those on the perfect crystal, and any on an element, but not those behind its hull of competing phases."]}}